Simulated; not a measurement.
{"formula": "ScPd6Si4", "space_group": "P-6m2", "property": "optical response and colour of a metal", "method": {"name": "r²SCAN", "program": "dft", "known_error": "In our tests on 21 metals, its reflectance near 633 nm missed the measured one by 4 percentage points in the median, but by 19 to 28 in copper, TiN and AuAl₂, and in an earlier test by 38 in VN."}, "notes": ["The spectrum is that of independent particles, without local fields or spin–orbit coupling. The free electrons' damping isn't calculated, but taken as 0.1 eV. The transitions between bands are smeared by 0.1 eV, and their lifetimes, which would smooth peaks and dips, are left out.", "A reflectance is a flat surface's at normal incidence, and the colour is that of its mirror reflection in daylight. They and ε are means over polarisations. The film is free-standing and has that mean ε, and the sunlight is AM1.5G. The sphere is far smaller than the wavelength, and a value for a range is a mean over photon energy. The dip is the lowest clear local minimum from 390 to 750 nm, and its place is only rough.", "The lowest plasmon is taken as the first energy at which ε₁ rises through zero with an ε₂ under 2, or under 5 if that zero is sharp. The strongest peak of energy loss can lie far higher. Over 8 eV ε₁ often grazes zero, so the plasmon can be many eV wide, and another zero could have counted. Its energy hasn't been tested against measurement."], "structure": {"cell": {"a": 7.139, "c": 3.723}, "sites": [["Sc", "1a", 0, 0, 0], ["Pd", "3j", 0.5345, 0.4655, 0], ["Pd", "3k", 0.1954, 0.8046, 0.5], ["Si", "1c", "1/3", "2/3", 0], ["Si", "3k", 0.8125, 0.1875, 0.5]], "relaxed_in": "r²SCAN", "starting_structure": "a calculated one from the Alexandria database"}, "values": {"unscreened_plasma_energy_of_free_electrons_eV": 2.96, "least_unscreened_plasma_energy_over_polarisations_eV": 2.79, "polarisation_of_plasmon_and_onset": "along c", "lowest_plasmon_eV": 18.29, "interband_onset_eV": null, "reflectance_percent": {"450 nm": 49, "550 nm": 45, "633 nm": 49, "650 nm": 50}, "permittivity_at_633_nm": {"ε1": 2.3, "ε2": 17}, "dip_in_reflectance": {"wavelength_nm": 570, "reflectance_percent": 44}, "interband_ε2": {"0.5 eV": 45, "0.75 eV": 41, "1 eV": 36, "1.25 eV": 24, "1.5 eV": 18, "2 eV": 16, "3 eV": 14, "5 eV": 7.8}, "colour_CIELAB": {"L*": 74, "a*": 0, "b*": -2, "C*": 2}, "sunlight_absorbed_by_an_opaque_piece_percent": 47, "daylight_through_a_10_nm_film_percent": 27, "width_of_hyperbolic_range_eV": 0.0, "absorption_of_a_small_sphere_in_water_um2_per_um3": {"400 to 700 nm": 14, "700 to 1350 nm": 6.1}, "mean_interband_ε2_from_800_to_2500_nm": 32}, "ground_state": {"method": "r²SCAN", "program": "dft", "energy_above_hull_meV_per_atom": 1, "magnetic_order": "none"}, "notes_on_the_results": {"notes": ["The free electrons' plasma energy is 2.96 eV (2.8 across c and 3.3 along c). The plasmon is given for light polarised along c, where the crystal conducts best. That polarisation's ε₁ first rises through zero at 0.56 eV, but with an ε₂ of 38 that is too damped to count as a plasmon. The lowest zero that is sharp, or has little loss, is the plasmon at 18.29 eV.", "For light polarised along c, the ε₂ of the transitions between bands is already over 1 at 0.3 eV, the lowest energy that is looked at, so no onset is given. A clear window, in which it stays under 1 just above the plasmon, is looked for only where the plasmon lies under 5 eV.", "At 633 nm, depending on the polarisation, it reflects 51% across c and 47% along c, a contrast of 4 points.", "The absorption of a small sphere of it in water has no strong, clear peak between 0.5 and 5 eV, but rises to 56 μm² per μm³ by 5 eV. The sphere's plasmon needs ε₁ near −3.5 and a small ε₂.", "From 4.49 eV to 5.28 eV, ε₁ is negative for one polarisation and positive for another, and that is the widest of several such stretches. But to count as hyperbolic it has to be larger in size than ε₂ in both, and no such range is 0.05 eV wide. Within that stretch it comes nearest at 4.58 eV, where ε is −0.63 + 7.6i across c and 0.68 + 7.5i along c."]}, "run_times": {"this_property": ["r²SCAN single point with independent-particle optics (11 atoms, 432 k-points, 86 empty bands, k·p interpolation between the k-points): 47 min on 4 vCPUs (AMD EPYC)."]}}